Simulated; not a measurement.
{"material": "amorphous Si₇₇Mg₂₃ oxynitride with 68% N", "nominal_atomic_percent": {"Mg": 9.91, "N": 38.7, "O": 18.21, "Si": 33.18}, "how_its_cells_were_made": "The learned potential PET-MAD-S 1.6 cooled 6 melts of about 101 atoms (starting temperature 3800 to 4200 K) at 83 to 92 K/ps, with its pressure corrected to DFT's, to 45% of their starting temperature, and then to 300 K in a few ps. VASP, in r²SCAN+rVV10 without spin, then relaxed each glass's atoms and volume at 0 K. Springs kept the hot anions from pairing. So fast a quench leaves more disorder than a real glass has, and the composition may really crystallise or unmix.", "cells": 6, "density": {"method": "The volume that VASP's r²SCAN+rVV10 gave after the learned potential's quench.", "known_error": "It was 4% from the measured density (root mean square) in 45 oxide glasses and dense films.", "g_per_cm3": 2.92}, "thermal_conductivity": {"method": "Calculated by the harmonic theory of Allen and Feldman, in r²SCAN+rVV10 without spin, by our plane-wave PAW DFT code. That relaxed each cell's atoms again at its volume, to 0.003 eV/Å, and found its force constants by perturbation theory, at 500 eV and Γ. They were interpolated to 4×4×4 wavevectors, with the long-ranged forces of the Born charges. A mode's diffusivity sums its couplings to the others by the heat flux, and we gave that sum's delta function a Gaussian's standard deviation of 1.6 meV, which is four spacings of the lower half of the modes. The modes have Bose–Einstein statistics, and the structure is frozen at every temperature. Anharmonicity, the long free paths of sound waves, any electrons' heat and a film's interfaces are left out.", "known_error": "It usually reads low, and it failed its check on films. For about 55 bulk oxide glasses at room temperature, it gave a median 0.8 of the measured value, and 0.65 to 1.1 for eight in ten. About a quarter of those were measured as diffusivities, which we multiplied by our own heat capacities. For 19 oxide and nitride films the median was 0.8 too, but that range was 0.5 to 1.6, and it predicted the changes between one laboratory's films no better than assuming none. In–Zn and In–Ga–Zn oxides read 0.45 to 0.75, and no oxide of Hf or Zr could be checked. Other temperatures are nearly unchecked, and the cold values can be much lower still, as Si₃N₄'s was at 100 K.", "numerical_tests": "In tests on three to fourteen oxide cells each, other k-points, a higher cutoff or HSE06 moved the value at 300 K by under 2%. Twice the atoms moved Al₂O₃'s by 2%, and SiO₂'s by −1 ± 8%. VASP's force constants, with our own sum, agreed within 3% in two cells.", "cautions": ["Some of these results are doubtful; see the notes after them."], "at_300_k_w_per_m_k": 1.24, "its_standard_error_over_the_cells": 0.01, "by_cell_at_300_k_w_per_m_k": {"1": 1.21, "2": 1.21, "3": 1.2, "4": 1.27, "5": 1.27, "6": 1.28}, "thermal_diffusivity_at_300_k_mm2_per_s": 0.578, "by_temperature_w_per_m_k": {"100 K": 0.485, "150 K": 0.764, "200 K": 0.972, "250 K": 1.13, "300 K": 1.24, "400 K": 1.39, "500 K": 1.49, "600 K": 1.54}, "notes_on_the_results": {"cautions": ["In every cell, halving or doubling the Gaussian changes the value at 100 K by 10 to 11%."]}}, "minimum_thermal_conductivity": {"method": "Cahill and Pohl's formula, for comparison, with the speeds of sound from Voigt's averages of VASP's r²SCAN+rVV10 elastic constants. For those a learned potential proposed how the ions follow a strain.", "known_error": "For about 75 oxides and nitrides, the value at 300 K was a median 1.0 times the measured one, and 0.7 to 1.6 for eight in ten. Such cells' Young's moduli average about a fifth under the measured ones, so the speeds are probably a tenth low.", "longitudinal_and_transverse_speeds_km_per_s": [8.67, 5.01], "at_300_k_w_per_m_k": 1.5, "at_high_temperature_w_per_m_k": 2.1}, "thermodynamics": {"method": "Our harmonic sums over the same r²SCAN+rVV10 modes of our DFT code, at constant volume.", "known_error": "They weren't checked against measurements. They leave out anharmonicity, expansion, the glass transition and the configurational entropy.", "heat_capacity_j_per_g_k": {"100 K": 0.207, "150 K": 0.367, "200 K": 0.511, "250 K": 0.633, "300 K": 0.735, "400 K": 0.885, "500 K": 0.984, "600 K": 1.05}, "vibrational_entropy_at_300_k_j_per_k_and_mole_of_atoms": 11.9, "zero_point_energy_mev_per_atom": 103.0}, "vibrations": {"method": "Our sums over the same harmonic r²SCAN+rVV10 modes and Allen–Feldman diffusivities of our DFT code, with the cells pooled. A participation ratio is 1 where all atoms share a mode's energy equally.", "known_error": "They weren't checked against measurements. In four cells of various glasses, VASP's wavenumbers agreed within about 5 cm⁻¹ (root mean square). So small a cell describes the lowest band poorly, and overstates a localised mode's participation ratio.", "columns": ["per cent of the modes", "their mean diffusivity in mm²/s", "per cent of the conductivity at 300 K", "their mean participation ratio at Γ", "per cent of the infrared intensity at Γ, by the Born charges of every cell"], "by_wavenumber_per_cm": {"0 to 100": [1.8, 1.58, 8.4, 0.19, 0.2], "100 to 200": [9.8, 0.798, 21.8, 0.37, 1.5], "200 to 300": [13.1, 0.686, 23.3, 0.44, 2.5], "300 to 400": [13.5, 0.621, 19.5, 0.48, 3.7], "400 to 500": [12.2, 0.507, 12.6, 0.47, 7.7], "500 to 600": [9.1, 0.396, 6.1, 0.42, 7.1], "600 to 700": [7.7, 0.276, 2.9, 0.34, 6.1], "700 to 800": [7.7, 0.208, 1.8, 0.27, 13.4], "800 to 900": [8.0, 0.21, 1.4, 0.24, 23.7], "900 to 1000": [7.1, 0.234, 1.1, 0.2, 16.3], "1000 to 1100": [5.8, 0.245, 0.7, 0.15, 10.9], "1100 to 1200": [3.3, 0.197, 0.2, 0.08, 5.8], "1200 to 1300": [0.9, 0.117, 0.0, 0.04, 1.0]}}, "dielectric_response": {"method": "Perturbation theory in r²SCAN+rVV10 by our DFT code, on a shifted 2×2×2 mesh, with the ions' part from the harmonic modes at Γ. One soft mode can dominate that part in a cell, so these are medians over every cell.", "known_error": "These weren't themselves checked against measurements. In 356 oxide cells both constants were a median 2% above those of a method in VASP, whose static constant erred by about 25% against measured oxides. That one was 1.6 to 1.8 times too high for five of nine films with much La or Zr, and only 0.4 to 0.6 of the four highest measured constants, those of Nb₂O₅, SrTa₂O₆, LaLuO₃ and a bismuth borate.", "electronic_dielectric_constant": 3.55, "static_dielectric_constant": 8.67, "mean_born_charges_e": {"Mg": 2.11, "N": -2.32, "O": -1.99, "Si": 3.18}}, "run_times": ["r²SCAN+rVV10 relaxation, perturbation theory with a field and Allen–Feldman sums in our DFT code, 6 runs (100 to 102 atoms): 341 to 408 s each on 16 vCPUs (AMD EPYC)."]}